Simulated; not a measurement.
{"formula": "PdSn5", "space_group": "I4/mcm", "property": "relaxed structure and formation energy", "method": {"name": "r²SCAN", "program": "dft", "known_error": "On alloys and other crystals with few anions or none in our tests, it missed measured formation enthalpies by 0.05 eV per atom and volumes by 1.5% on average. Its competing phases and elements may have used any of our builds. Put on one zero, their energies agreed within 0.13 meV per atom in nine of ten, but about one magnetic run in fifty ended in another state."}, "notes": ["A learned potential took the relaxation's first steps, and DFT finished it. No distortion of lower symmetry was looked for, except any that an order of spins or orbitals brings, so the crystal may be unstable against one.", "The values with spin–orbit coupling rest on a further run, with no atom moved. All the others leave it out.", "The hull is built from a list of measured and predicted phases of these elements, in the same method. Most of those were relaxed by a learned potential and then loosely by DFT, which in a few left the potential's cell as it was.", "In our tests the cohesive energies of 22 transition metals missed by 0.4 eV per atom on average, and a compound carries its elements' errors in proportion.", "The states at the Fermi level are averaged over about 0.1 eV.", "A label such as Sn1 counts that element's sites, in the structure's order.", "The formation energy is relative to fcc Pd (ferromagnetic in r²SCAN, unlike the real metal; the moments lower that metal by about 10 meV per Pd atom) and grey Sn.", "Our list of phases has no other structure of this formula, so none was compared.", "r²SCAN puts grey tin, the reference for Sn, about 0.1 eV per atom too far below white tin, the metal (against the real difference in Mehl et al., arXiv:2010.07168). So a metal's formation energy can be about 0.1 eV too high for each Sn atom, as our fit to measured intermetallics also finds, with a wide scatter. That changes its energy above the hull only where elemental Sn is a competing phase."], "values": {"formation_energy_eV_per_atom": -0.013, "energy_above_hull_meV_per_atom": 156, "cohesive_energy_eV_per_atom": 3.41, "band_gap_eV": 0.0, "states_at_fermi_level_per_eV_per_atom": 0.47, "unenhanced_sommerfeld_coefficient_mJ_per_K2_per_mol_of_atoms": 1.11, "density_g_per_cm3": 7.6, "volume_Å3_per_atom": 25.49, "magnetic_order": "none", "formation_energy_with_spin_orbit_eV_per_atom": -0.007, "band_gap_with_spin_orbit_eV": 0.0, "states_at_fermi_level_with_spin_orbit_per_eV_per_atom": 0.47, "dimensions_of_bonding": 3, "is_polar": false, "nearest_neighbours_Å": {"Pd–Sn": 2.85, "Sn–Sn": 3.02}, "neighbours": {"Pd": "10 Sn (8 at 2.85 and 2 at 3.50 Å)", "Sn1": "8 Sn at 3.25 Å and 2 Pd at 3.50 Å", "Sn2": "2 Pd at 2.85 Å and 10 Sn at 3.02 to 3.53 Å"}, "lowest_mixture_of_other_formulas": [{"formula": "PdSn2", "space_group": "Fm-3m", "share_of_atoms": 0.5, "formation_energy_eV_per_atom": -0.338, "structure_is_by_analogy": true}, {"formula": "Sn", "share_of_atoms": 0.5}], "energy_above_that_mixture_meV_per_atom": 156}, "structure": {"cell": {"a": 6.608, "c": 14.007}, "sites": [["Pd", "4a", 0, 0, 0.25], ["Sn", "4c", 0, 0, 0], ["Sn", "16l", 0.1614, 0.6614, 0.1497]], "relaxed_in": "r²SCAN", "before_relaxation": {"source": "a calculated one from the Alexandria database", "space_group": "I4/mcm", "cell": {"a": 6.728, "c": 13.713}, "sites": [["Pd", "4a", 0, 0, 0.25], ["Sn", "4c", 0, 0, 0], ["Sn", "16l", 0.1599, 0.6599, 0.1481]]}}, "notes_on_the_results": {"notes": ["The PdSn₂ in the mixture lies 7 meV per atom below a measured form, which is in space group I4_1/acd (COD 1536200).", "No moments survive from a start with parallel spins."]}, "run_times": {"relaxation_and_ground_state": ["The learned potential PET-MAD, first guess at the structure, which DFT may not use (12 atoms): 15 s on 4 vCPUs (AMD EPYC).", "r²SCAN single point, 3 runs (12 atoms): from 18 s (147 k-points, light settings) to 37 s (147 k-points, spin-polarised, light settings) on 4 vCPUs (Intel Xeon), summing to 74 s.", "r²SCAN relaxation, 2 runs (12 atoms): 9 s (147 k-points, 7 steps) and 16 s (288 k-points, 5 steps) on 16 vCPUs (Intel Xeon).", "r²SCAN single point with band energies (12 atoms, 147 k-points, bands at 90 k-points): 17 s on 16 vCPUs (Intel Xeon).", "r²SCAN single point with density of states (12 atoms, 75 k-points, 600-point k-mesh for the density of states): 10 s on 16 vCPUs (Intel Xeon).", "r²SCAN+SOC single point with density of states (12 atoms, 75 k-points, 600-point k-mesh for the density of states): 32 s on 16 vCPUs (Intel Xeon).", "Together these used 28 vCPU-minutes."]}}